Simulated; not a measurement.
{"formula": "LiMnInF6", "space_group": "P4_2nm", "property": "magnetic ground state among collinear orders", "method": {"name": "r²SCAN+U (U = 1.7 eV on Mn)", "program": "dft", "known_error": "On oxides and halides with a U in our tests, it told rightly whether a magnet has a net moment or is an antiferromagnet in 158 of 184, missed measured ordered moments by 0.3 μB on average, and gave an order to 10 of 11 that really have none. Its competing phases and elements may have used any of our builds. Put on one zero, their energies agreed within 0.13 meV per atom in nine of ten, but about one magnetic run in fifty ended in another state."}, "notes": ["The moments are spins alone, and a site's is that within a sphere whose radius is about 0.4 of its atom's shortest bond.", "In our tests on five chlorides and bromides, the gap in r²SCAN with a U was up to 1.5 eV too narrow. We have tested no fluoride, whose gap may be several eV too narrow."], "caution": "Some of these results are doubtful; see the notes after them.", "values": {"magnetic_order": "ferromagnetic", "kind_of_order_is_decided_in_this_method": false, "net_moment_μB_per_formula_unit": 5.0, "magnetisation_T": 0.52, "site_moments_μB": {"Mn": 4.25}, "list_of_orders": [{"order": "spins opposed in half of the Mn–Mn pairs at 4.83 Å and half at 5.92 Å", "energy_meV_per_magnetic_atom": -0.2}, {"order": "parallel spins", "energy_meV_per_magnetic_atom": 0}, {"order": "spins opposed in all of the Mn–Mn pairs at 4.83 Å and half at 5.92 Å", "energy_meV_per_magnetic_atom": 0.1}, {"order": "spins opposed in none of the Mn–Mn pairs at 4.83 Å and half at 5.92 Å", "energy_meV_per_magnetic_atom": 0.2}]}, "structure": {"cell": {"a": 4.831, "c": 9.667}, "sites": [["Li", "2a", 0, 0, 0], ["Mn", "2a", 0, 0, 0.3313], ["In", "2a", 0, 0, 0.6652], ["F", "4c", 0.1932, 0.1932, 0.832], ["F", "4c", 0.1957, 0.1957, 0.1616], ["F", "4c", 0.2001, 0.2001, 0.5018]], "relaxed_in": "r²SCAN+U (U = 1.7 eV on Mn)", "starting_structure": "a calculated one from the Alexandria database"}, "ground_state": {"method": "r²SCAN+U", "program": "dft", "energy_above_hull_meV_per_atom": 16}, "notes_on_the_results": {"notes": ["By their coarse meshes of k-points, the list's energies can be several meV off.", "The lowest orders that were compared lie within 1 meV per magnetic atom of each other, so in this method the crystal would order only below about 10 K, if at all, unless other pairs of spins couple more strongly.", "The crystal lies 16 meV per atom above another structure of this formula, one from OQMD in space group P321.", "The magnetic order is undecided, since the lowest states are too close to rank with confidence. One of them has opposed spins and no net moment, and the values are for another.", "No state is clearly lower than this one, of those found from seven collinear starts. The list's distances and energies, per Mn, are from rougher runs with fewer k-points, on the structure relaxed from parallel spins. With the full k-points, and relaxed only where that promised a gain, the best other state lies 0.2 meV per Mn lower. That is so slight that parallel spins are shown by convention. The gap depends on the order: in r²SCAN+U and on the same k-points, another state, with opposed spins and no net moment, has a gap that is 0.25 eV wider. The list leaves out further states, from +0.3 up."]}}